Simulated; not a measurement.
{"formula": "Ca5V3O12(O2)", "space_group": "P6_3/m", "property": "magnetic ground state among collinear orders", "method": {"name": "r²SCAN", "program": "dft", "known_error": "On oxides and halides that come out as metals without a U in our tests, it told rightly whether a magnet has a net moment or is an antiferromagnet in 25 of 44, and gave moments to 32 of 38 that have no magnetic order. Its competing phases and elements may have used one too. Put on one zero, their energies agreed within 0.13 meV per atom in nine of ten, but about one magnetic run in fifty ended in another state."}, "notes": ["The moments are spins alone, and a site's is that within a sphere whose radius is about 0.4 of its atom's shortest bond.", "A label such as O1 counts that element's sites, in the structure's order.", "r²SCAN can give a metal moments that are too large, or that the real one lacks, and can choose the wrong order."], "caution": "Some of these results are doubtful; see the notes after them.", "values": {"magnetic_order": "ferromagnetic", "kind_of_order_is_decided_in_this_method": false, "net_moment_μB_per_formula_unit": 1.0, "magnetisation_T": 0.04, "site_moments_μB": {"O1": 0.33}, "spin_polarisation_at_fermi_level_percent": -100, "whole_band_gap_of_the_insulating_spin_eV": 3.42, "list_of_orders": [{"order": "parallel spins", "energy_meV_per_magnetic_atom": 0}, {"order": "spins opposed in none of the O1–O1 pairs at 2.14 Å and 2/3 at 9.87 Å", "energy_meV_per_magnetic_atom": 0.0}, {"order": "spins opposed in half of the O1–O1 pairs at 2.14 Å and 2/3 at 9.87 Å", "energy_meV_per_magnetic_atom": 14.0}, {"order": "no moments", "energy_meV_per_magnetic_atom": 112}]}, "structure": {"cell": {"a": 9.866, "c": 6.912}, "sites": [["Ca", "4f", "1/3", "2/3", 0.0026], ["Ca", "6h", 0.2527, 0.0149, 0.25], ["V", "6h", 0.4058, 0.3754, 0.25], ["O", "4e", 0, 0, 0.095], ["O", "6h", 0.1651, 0.6635, 0.25], ["O", "6h", 0.5287, 0.1366, 0.25], ["O", "12i", 0.0883, 0.3421, 0.5548]], "relaxed_in": "r²SCAN", "starting_structure": "a guess, made by putting other elements into another crystal's structure, and relaxing or resizing it with learned potentials"}, "ground_state": {"method": "r²SCAN", "program": "dft", "energy_above_hull_meV_per_atom": 0}, "notes_on_the_results": {"notes": ["By their coarse meshes of k-points, the list's energies can be several meV off.", "The polarisation is averaged over about 0.1 eV, and is negative since it favours the minority spin.", "The magnetic order is undecided, since the lowest states are too close to rank with confidence. One of them has opposed spins and no net moment, and the values are for another.", "No state is clearly lower than this one, of those found from eight collinear starts. The list's distances and energies, per magnetic atom, are from rougher runs with fewer k-points, on the structure relaxed from parallel spins. With the full k-points, and relaxed only where that promised a gain, the best other state lies 0.3 meV per magnetic atom lower. That is so slight that parallel spins are shown by convention. The atoms that count as magnetic here are 1/7 of the O.", "It is a half-metal, with its gap in the majority spin. The crystal's O₂ or O₃ groups have unpaired electrons, which r²SCAN spreads into a band. The superoxides of K, Rb and Cs are really insulators (Kováčik et al., 2012, arXiv:1206.1423), and this crystal may well be one too."]}}